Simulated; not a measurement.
{"formula": "La2ZnRhO6", "space_group": "P2_1/c", "property": "dielectric response", "method": {"name": "PBEsol+U (U = 3.5 eV on Rh) perturbation theory, at 0 K, in its magnetic order", "program": "dft", "known_error": "In our tests of PBEsol on magnetic insulators, nearly all with a U, the electronic permittivity was typically 17% above the measured one (17 crystals, whose mean errors ran from 5 to 40%), and the static one typically 15% off, mostly too high, and at worst by about 43% (19, many measured at room temperature), but no tested crystal had a moment on a 4d or 5d metal."}, "notes": ["Those differ slightly, which adds to the error of any difference between the runs, and can by itself fail a check.", "The indices and the reflectance, at normal incidence, hold well below the gap and above the vibrations, and the polarisability is by Clausius and Mossotti's relation. A single permittivity is a mean over directions, and the single index and the reflectance follow from the mean electronic permittivity. The principal indices are listed lowest first, and the birefringence is their spread.", "Tensors have x along a and y in the plane of a and b, and a Born tensor is that of the atom at its site's listed position, with a row for each direction of the field. An element's sites are numbered in the structure's order.", "The listed frequencies are harmonic, at Γ and transverse, with each degenerate set given once. Stability away from Γ wasn't calculated.", "The remaining notes are on the crystal's structure and ground state.", "r²SCAN can choose the wrong magnetic order, or give one to a crystal that really has none."], "caution": "Some of these results are doubtful; see the notes after them.", "values": {"static_permittivity": 26.2, "electronic_permittivity": 8.58, "ionic_permittivity": 17.6, "refractive_index": 2.93, "principal_refractive_indices": [2.765, 2.977, 3.04], "birefringence": 0.275, "reflectance_below_the_gap": 0.241, "electronic_polarisability_Å3_per_formula_unit": 21.0, "static_permittivity_tensor": [[24.0, 0, -0.8], [0, 26.7, 0], [-0.8, 0, 27.8]], "electronic_permittivity_tensor": [[7.65, 0, 0.02], [0, 9.24, 0], [0.02, 0, 8.86]], "born_charges_e": [{"site": "La", "mean": 4.33, "tensor": [[4.39, 0.09, 0.26], [0.62, 4.37, 0.19], [-0.22, 0.32, 4.24]]}, {"site": "Zn", "mean": 3.01, "tensor": [[2.89, 0.03, -0.33], [-0.34, 3.05, 0.04], [0.28, 0.02, 3.1]]}, {"site": "Rh", "mean": 3.76, "tensor": [[2.95, 1.35, -0.2], [1.25, 3.73, 0.03], [-0.11, 0.37, 4.61]]}, {"site": "O1", "mean": -2.44, "tensor": [[-2.77, 0.23, -0.17], [0.35, -2.36, 0.1], [-0.36, -0.04, -2.18]]}, {"site": "O2", "mean": -2.65, "tensor": [[-2.23, -0.9, -0.24], [-0.77, -3.27, -0.36], [-0.19, -0.4, -2.44]]}, {"site": "O3", "mean": -2.64, "tensor": [[-2.31, 0.12, 0.41], [0.06, -2.14, 0.05], [0.68, 0.05, -3.48]]}], "infrared_active_frequencies_cm-1": [76, 110, 115, 134, 135, 147, 151, 154, 163, 195, 200, 208, 220, 221, 224, 255, 279, 279, 292, 327, 335, 360, 382, 391, 399, 431, 432, 522, 526, 536, 537, 555, 576], "permittivity_that_each_adds": [0.0, 0.18, 0.26, 0.08, 0.07, 2.37, 1.58, 0.2, 0.95, 2.05, 2.68, 1.74, 0.03, 0.03, 0.53, 0.0, 0.05, 0.09, 0.19, 0.32, 0.91, 0.0, 0.78, 0.01, 0.75, 0.16, 0.03, 0.0, 0.59, 0.4, 0.04, 0.52, 0.01], "other_optical_frequencies_cm-1": [91, 93, 130, 135, 146, 154, 184, 196, 207, 240, 259, 293, 313, 353, 370, 373, 384, 436, 495, 498, 503, 586, 602, 635], "highest_polar_longitudinal_frequency_cm-1": 628}, "structure": {"cell": {"a": 5.586, "b": 5.672, "c": 9.612, "beta": 125.11}, "sites": [["La", "4e", 0.2369, 0.0471, 0.7486], ["Zn", "2a", 0, 0, 0], ["Rh", "2d", 0.5, 0, 0.5], ["O", "4e", 0.1604, 0.2066, 0.4527], ["O", "4e", 0.2572, 0.7153, 0.4559], ["O", "4e", 0.3394, 0.0186, 0.2549]], "relaxed_in": "r²SCAN", "starting_structure": "a measured one from the Crystallography Open Database"}, "ground_state": {"method": "r²SCAN", "program": "dft", "energy_above_hull_meV_per_atom": 0, "magnetic_order": "ferromagnetic", "kind_of_order_is_decided_in_this_method": false}, "notes_on_the_results": {"notes": ["In r²SCAN the gap is under 0.3 eV, so the crystal was relaxed again in PBEsol+U, with a U of 3.5 eV on Rh. These results are for that crystal, and the structure that is given is the one from which it began. The new cell is 1.5% smaller, and its gap on the k-mesh is 0.44 eV.", "The least direct gap is only 0.58 eV in PBEsol+U, whose gaps are usually too narrow, so the electronic permittivity and the figures that follow from it may be too large. In our tests r²SCAN's ε∞ was 7% above measurement in GaAs, but 29% in Cu₂O, whose band edge has d states.", "Of the 17.6 that the ions add to the mean permittivity, 2.68 comes from the vibration at 200 cm⁻¹ (kinetic energy 43% Zn, 25% O and 25% Rh), 2.37 from that at 147 cm⁻¹ (44% La, 23% Rh, 20% O and 14% Zn) and 2.05 from that at 195 cm⁻¹ (59% Zn, 19% O and 15% Rh). The lowest vibration that adds 0.1 or more is at 110 cm⁻¹ (70% La and 23% Zn), and adds 0.18. The polar vibrations' mean frequency, weighted by what each adds and taken over inverse squares, is 194 cm⁻¹.", "The lowest optical vibration's kinetic energy is 81% La, and the highest one's 100% O.", "With so narrow a gap the electronic permittivity can be far off.", "The structure's symmetry forbids piezoelectricity.", "A separate calculation in HSE06, on the structure that is given, gave a mean electronic permittivity of 5.68. HSE06 was usually the nearer to measurement in our tests on magnets, so this record's electronic permittivity and indices may be too high by more than its known error says. But with so narrow a gap HSE06's can be far off too.", "The remaining notes are on the crystal's structure and ground state.", "The magnetic order is undecided, since the lowest states are too close to rank with confidence.", "The gap depends on the order: in r²SCAN and on the same k-points, another state, with opposed spins and no net moment, has a gap of 0.30 eV.", "Without a U, the gap in r²SCAN of a compound with moments on an open d shell can be several times too narrow.", "The ground state leaves out spin–orbit coupling, which is strong on Rh, and can change or remove the moments, and with them the order and any gap."]}, "run_times": {"this_property": ["PBEsol+U single point, 6 runs (20 atoms, spin-polarised): from 10 s (24 k-points, light settings) to 22 s (36 k-points) on 4 vCPUs (AMD EPYC), summing to 89 s.", "PBEsol+U single point, 2 runs (20 atoms, spin-polarised): 16 s (150 k-points) and 24 s (192 k-points) on 16 vCPUs (AMD EPYC).", "PBEsol+U search for the lowest filling of the orbitals, 2 runs (20 atoms, 12 k-points, spin-polarised, light settings): 12 s to 4.8 min each on 4 vCPUs (AMD EPYC).", "PBEsol+U relaxation (20 atoms, 72 k-points, spin-polarised, 7 steps): 25 s on 16 vCPUs (AMD EPYC).", "PBEsol+U single point (20 atoms, 24 k-points, spin-polarised, light settings): 18 s on 4 vCPUs (AMD EPYC).", "PBEsol+U single point with band energies, 3 runs (20 atoms, 150 k-points, spin-polarised): from 27 s (bands at 61 k-points) to 39 s (bands at 167 k-points) on 16 vCPUs (AMD EPYC), summing to 95 s.", "PBEsol+U DFPT Γ-point phonons, permittivity and Born charges with their ground state (20 atoms, 150 k-points, 600-point k-mesh for the field's response in a reduced basis, spin-polarised): 47 min on 32 vCPUs (AMD EPYC).", "Together these used 26 vCPU-hours."]}}